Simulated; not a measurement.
{"formula": "Mg8Pt2Cu", "space_group": "C2/m", "property": "relaxed structure and formation energy", "method": {"name": "r²SCAN", "program": "our DFT code", "known_error": "On alloys and other crystals with few anions or none in our tests, it missed measured formation enthalpies by 0.05 eV per atom and volumes by 1.5% on average. Its competing phases and elements may have used any of our builds. Put on one zero, their energies agreed within 0.13 meV per atom in nine of ten, but about one magnetic run in fifty ended in another state."}, "notes": ["A learned potential took the relaxation's first steps, and DFT finished it. No distortion of lower symmetry was looked for, except any that an order of spins or orbitals brings, so the crystal may be unstable against one.", "The values with spin–orbit coupling rest on a further run, with no atom moved. All the others leave it out. In our tests on six compounds, our DFT code and VASP differed by 0.01 eV per atom on average in the coupling's effect on the formation energy.", "The hull is built from a list of measured and predicted phases of these elements, in the same method. Most of those were relaxed by a learned potential and then loosely by DFT, which in a few left the potential's cell as it was.", "In our tests the cohesive energies of 22 transition metals missed by 0.4 eV per atom on average, and a compound carries its elements' errors in proportion.", "The states at the Fermi level are averaged over about 0.1 eV.", "A label such as Mg1 counts that element's sites, in the structure's order.", "The formation energy is relative to hcp Mg, fcc Pt and fcc Cu.", "Our list of phases has no other structure of this formula, so none was compared."], "structure": {"cell": {"a": 15.346, "b": 4.472, "c": 6.373, "beta": 111.44}, "sites": [["Mg", "4i", 0.1032, 0, 0.4448], ["Mg", "4i", 0.1663, 0, 0.94], ["Mg", "4i", 0.305, 0, 0.7185], ["Mg", "4i", 0.4772, 0, 0.2282], ["Pt", "4i", 0.3196, 0, 0.3154], ["Cu", "2a", 0, 0, 0]], "relaxed_in": "r²SCAN", "before_relaxation": {"source": "a calculated one from the Alexandria database", "space_group": "C2/m", "cell": {"a": 15.395, "b": 4.47, "c": 6.516, "beta": 111.73}, "sites": [["Mg", "4i", 0.1021, 0, 0.4453], ["Mg", "4i", 0.1671, 0, 0.9381], ["Mg", "4i", 0.3058, 0, 0.7178], ["Mg", "4i", 0.4766, 0, 0.2271], ["Pt", "4i", 0.3187, 0, 0.3168], ["Cu", "2a", 0, 0, 0]]}}, "values": {"formation_energy_eV_per_atom": -0.426, "energy_above_hull_meV_per_atom": 50, "cohesive_energy_eV_per_atom": 3.06, "band_gap_eV": 0.0, "states_at_fermi_level_per_eV_per_atom": 0.35, "unenhanced_sommerfeld_coefficient_mJ_per_K2_per_mol_of_atoms": 0.81, "density_g_per_cm3": 5.29, "volume_Å3_per_atom": 18.5, "magnetic_order": "none", "formation_energy_with_spin_orbit_eV_per_atom": -0.412, "band_gap_with_spin_orbit_eV": 0.0, "states_at_fermi_level_with_spin_orbit_per_eV_per_atom": 0.35, "dimensions_of_bonding": 3, "is_polar": false, "nearest_neighbours_Å": {"Mg–Pt": 2.66, "Mg–Cu": 2.69}, "neighbours": {"Mg1": "1 Cu at 2.69 Å, 2 Pt at 2.72 Å and 9 Mg (6 at 2.94 to 3.02 and 3 at 3.49 to 3.57 Å)", "Mg2": "3 Pt (1 at 2.67 and 2 at 2.82 Å), 1 Cu at 2.71 Å and 8 Mg at 2.94 to 3.28 Å", "Mg3": "3 Pt (1 at 2.66 and 2 at 2.90 Å) and 8 Mg at 2.95 to 3.36 Å", "Mg4": "1 Pt at 2.67 Å, 2 Cu at 2.76 Å and 8 Mg at 2.95 to 3.36 Å", "Pt": "9 Mg at 2.66 to 2.90 Å", "Cu": "8 Mg (2 at 2.69, 2 at 2.71 and 4 at 2.76 Å) [cube]"}, "lowest_mixture_of_other_formulas": [{"formula": "Mg3Pt", "space_group": "P6_3cm", "share_of_atoms": 0.727, "formation_energy_eV_per_atom": -0.62, "structure_is_from": "the Materials Project"}, {"formula": "Mg2Cu", "space_group": "Fddd", "share_of_atoms": 0.273, "formation_energy_eV_per_atom": -0.095, "structure_is_from": "the Materials Project"}], "energy_above_that_mixture_meV_per_atom": 50}, "notes_on_the_results": {"notes": ["No moments survive from a start with parallel spins."]}, "run_times": {"relaxation_and_ground_state": ["The learned potential PET-MAD, first guess at the structure, which DFT may not use (11 atoms): 13 s on 4 vCPUs (AMD EPYC).", "Our DFT code, r²SCAN single point, 2 runs (11 atoms): 16 s (48 k-points, spin-polarised) and 16 s (200 k-points, light settings) on 4 vCPUs (AMD EPYC).", "Our DFT code, r²SCAN single point, 2 runs (11 atoms): 8 s (480 k-points) and 9 s (200 k-points, spin-polarised, light settings) on 16 vCPUs (AMD EPYC).", "Our DFT code, r²SCAN relaxation, 2 runs (11 atoms): 11 s (200 k-points, 5 steps) and 17 s (480 k-points, 4 steps) on 16 vCPUs (AMD EPYC).", "Our DFT code, r²SCAN single point with band energies (11 atoms, 243 k-points, bands at 338 k-points): 15 s on 16 vCPUs (AMD EPYC).", "Our DFT code, r²SCAN single point with density of states (11 atoms, 135 k-points, 1,080-point k-mesh for the density of states): 11 s on 16 vCPUs (AMD EPYC).", "Our DFT code, r²SCAN+SOC single point with density of states (11 atoms, 135 k-points, 1,080-point k-mesh for the density of states): 45 s on 16 vCPUs (AMD EPYC).", "Together these used 34 vCPU-minutes."]}}